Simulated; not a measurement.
{"formula": "K3Sm(BO3)2", "space_group": "Pnma", "property": "elastic stiffness", "method": {"name": "r²SCAN, from the stresses under small strains with the atoms relaxed, at 0 K", "program": "our DFT code", "known_error": "In our tests of r²SCAN on semiconductors and insulators without moments, the bulk modulus was typically 6% from the measured one (167 crystals), and the shear modulus 4%, mostly too high (57)."}, "notes": ["The remaining notes are on the crystal's structure and ground state.", "Sm is calculated as trivalent, with its 4f electrons held in the core, so their moment and levels are left out. Its PAW file is pslibrary's, regenerated with an added f projector that was set by agreement with VASP.", "Sm's empty 4f level may really lie below the conduction band, and narrow the gap.", "The gap in r²SCAN is usually too narrow, unless a real 4f level lies inside it."], "caution": "Some of these results are doubtful; see the notes after them.", "structure": {"cell": {"a": 8.982, "b": 7.129, "c": 11.149}, "sites": [["K", "4c", 0.0609, 0.25, 0.1323], ["K", "8d", 0.1967, 0.0035, 0.4038], ["Sm", "4c", 0.1278, 0.25, 0.6699], ["B", "4c", 0.4106, 0.25, 0.1156], ["B", "4c", 0.4392, 0.25, 0.6252], ["O", "4c", 0.0908, 0.25, 0.8859], ["O", "4c", 0.34, 0.25, 0.5323], ["O", "4c", 0.3804, 0.25, 0.7419], ["O", "4c", 0.4911, 0.25, 0.0094], ["O", "8d", 0.1285, 0.5813, 0.669]], "relaxed_in": "r²SCAN", "starting_structure": "a calculated one from the Materials Project"}, "values": {"bulk_modulus_GPa": null, "shear_modulus_GPa": null, "young_modulus_GPa": null, "poisson_ratio": null, "elastically_stable": null, "elastic_constants_GPa": null, "density_g_per_cm3": 3.58}, "ground_state": {"method": "r²SCAN", "program": "our DFT code", "energy_above_hull_meV_per_atom": 0, "magnetic_order_without_4f_moments": "none"}, "notes_on_the_results": {"notes": ["A strain of about 1% moves atoms by up to 0.29 Å, too far for the stresses to be taken as linear in it, so there are no reliable elastic constants. The crystal is very soft along that motion, or unstable. Atoms of the site K1, counting that element's sites in the structure's order, move furthest, one of them roughly along b, under the strain ε₁ = +1%, ε₄ = +1.5% (x along a and y in the plane of a and b).", "A linear fit to the stresses all the same gives, in GPa, C₁₁ = 113, C₁₂ = 28.5, C₁₃ = 31.1, C₂₂ = 156, C₂₃ = 33.6, C₃₃ = 90.2, C₄₄ = 16.7, C₅₅ = 32.7, C₆₆ = 11.8 (atoms relaxed under strains of about 1%, x along a and y in the plane of a and b). Hill's mean of those gives a bulk modulus of 59.4 GPa and a shear modulus of 26.2 GPa. These numbers may be far off, and don't count as results.", "The remaining notes are on the crystal's structure and ground state.", "Learned potentials relaxed some other structures of this formula and put them higher, and DFT didn't calculate them, so one may still be lower."]}, "run_times": {"this_property": ["Our DFT code, r²SCAN relaxation in a fixed cell for the elastic constants, 6 runs (48 atoms, 36 k-points): from 32 s (6 steps) to 51 s (8 steps) on 16 vCPUs (AMD EPYC), summing to 4.5 min."]}}